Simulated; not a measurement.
{"material": "amorphous Ta₀.₆P₀.₄O₂.₅ on Si", "family": "amorphous insulators on silicon, germanium and other cubic channels", "design": {"channel": "Si", "host": "Ta", "guest": "P", "share": 0.4, "nitrogen": 0}, "what": "one cell of amorphous Ta₀.₆P₀.₄O₂.₅", "formula": "Ta18O75P12", "method": "Quenched from the melt with the learned potential PET-MAD, which also gave the vibrations, and relaxed with its cell in r²SCAN (our DFT code). The gap with vibrations is from one snapshot, so its difference from the gap at rest is noisy. A gap is at Γ. It passes over one filled level for every 20 anions, and up to as many empty ones that are spread over fewer than ten atoms. The optical permittivity is from r²SCAN in VASP.", "check_against_measurements": {"summary": "This method failed its check, against internal photoemission from one group on 12 channels and photoemission from seven groups on silicon. Between channels, a change in the insulator's conduction edge over the channel's valence edge was 0.68 eV off (root mean square), where 0.5 was allowed and predicting no change gives 0.70. A change of insulator was 0.69 eV off for electrons, against 0.64, and 0.87 for holes, against 0.92. Without silica, both were about twice as far off as predicting no change. Against internal photoemission, the conduction edges of insulators other than silica lay 0.5 eV too low on silicon, on average, and 0.5 eV too high on germanium. Barriers for holes were 0.7 eV too high on average, and Al₂O₃'s and HfO₂'s on silicon 0.9 to 2.3 eV too high. Nine of the alloy channels weren't compared, SiGe among them. The channel's gap, which the barrier for electrons subtracts, is unchecked, as are the density, the permittivity and the bonds.", "properties": {}}, "caveats": ["By our own rule, a cell is partly crystallised if its cations' strongest Bragg peak is over half a perfect crystal's. Glassy ones have 0.15 to 0.4 of it, and some lie between.", "The hybrid's gaps of these glasses can miss those of real films by about 2 eV either way. Silica's is 9.9 eV against a measured 8.9 (Afanas'ev and Stesmans, 2000)."], "quench_ps": 14.1, "partly_crystallised": false, "density_g_cm3": 4.613, "optical_permittivity_zz": 2.85, "gap_ev": {"r2scan": 3.829, "hse06": 4.954, "dielectric_dependent_pbe0": 6.705, "dielectric_dependent_pbe0_with_vibrations": 6.628}, "cations": {"P": {"anions_around": 4.0, "median_bond_angstrom": 1.54}, "Ta": {"anions_around": 5.667, "median_bond_angstrom": 1.967}}, "largest_force_left_ev_angstrom": 0.046, "structure_from_learned_potential": {"lattice_angstrom": [[12.215, 0.0, 0.0], [0.0, 12.215, 0.0], [0.0, 0.0, 12.215]], "sites_fractional": [["O", 0.6845, 0.0266, 0.9297], ["P", 0.9472, 0.3129, 0.3786], ["Ta", 0.0048, 0.8647, 0.799], ["O", 0.8041, 0.5198, 0.3145], ["P", 0.5789, 0.7367, 0.4677], ["O", 0.2939, 0.7967, 0.5473], ["O", 0.5119, 0.8506, 0.9828], ["P", 0.5721, 0.5234, 0.6039], ["O", 0.39, 0.5991, 0.0501], ["O", 0.1507, 0.5325, 0.3797], ["Ta", 0.9032, 0.058, 0.306], ["O", 0.2088, 0.0721, 0.6953], ["O", 0.9035, 0.8944, 0.2737], ["Ta", 0.3567, 0.0906, 0.7624], ["O", 0.6447, 0.71, 0.3637], ["O", 0.6599, 0.3006, 0.3864], ["O", 0.8151, 0.1835, 0.0189], ["O", 0.8778, 0.3651, 0.096], ["O", 0.2456, 0.2241, 0.5111], ["Ta", 0.9087, 0.493, 0.1828], ["O", 0.4023, 0.2051, 0.6694], ["O", 0.1221, 0.881, 0.2004], ["Ta", 0.1464, 0.1365, 0.4281], ["O", 0.4826, 0.0545, 0.8505], ["O", 0.5422, 0.6244, 0.5306], ["O", 0.3345, 0.3857, 0.0568], ["O", 0.8833, 0.331, 0.8945], ["O", 0.0967, 0.8906, 0.9269], ["O", 0.2195, 0.2232, 0.0866], ["O", 0.6085, 0.9973, 0.1369], ["O", 0.9861, 0.6265, 0.2483], ["Ta", 0.4094, 0.478, 0.147], ["O", 0.3273, 0.5285, 0.2696], ["Ta", 0.296, 0.106, 0.1542], ["O", 0.0488, 0.2698, 0.4349], ["O", 0.88, 0.9591, 0.8048], ["O", 0.6996, 0.3567, 0.99], ["O", 0.4922, 0.3711, 0.2293], ["Ta", 0.9837, 0.8973, 0.147], ["O", 0.6882, 0.4884, 0.5662], ["Ta", 0.3625, 0.3142, 0.5606], ["O", 0.4181, 0.0747, 0.0573], ["O", 0.4581, 0.768, 0.4218], ["O", 0.2045, 0.0003, 0.4824], ["O", 0.3155, 0.9589, 0.216], ["O", 0.9587, 0.1426, 0.8737], ["Ta", 0.837, 0.0489, 0.9283], ["P", 0.5005, 0.5437, 0.8318], ["O", 0.4174, 0.7638, 0.1669], ["O", 0.028, 0.5427, 0.0807], ["Ta", 0.7191, 0.4316, 0.4197], ["P", 0.8085, 0.3102, 0.0008], ["O", 0.2714, 0.7736, 0.3448], ["O", 0.9922, 0.7481, 0.0871], ["Ta", 0.2721, 0.8164, 0.1883], ["O", 0.3287, 0.6142, 0.4578], ["O", 0.537, 0.6417, 0.9032], ["Ta", 0.5175, 0.2429, 0.3109], ["O", 0.8842, 0.2167, 0.3245], ["O", 0.2811, 0.9623, 0.8641], ["Ta", 0.6734, 0.6079, 0.2332], ["O", 0.6086, 0.5092, 0.3443], ["O", 0.1889, 0.5834, 0.7258], ["O", 0.9532, 0.735, 0.809], ["O", 0.5821, 0.5634, 0.7239], ["Ta", 0.2326, 0.9402, 0.6194], ["P", 0.9859, 0.2645, 0.8458], ["O", 0.9788, 0.3922, 0.2869], ["O", 0.3869, 0.1889, 0.2457], ["P", 0.2712, 0.5032, 0.7567], ["O", 0.3785, 0.9638, 0.6674], ["O", 0.4931, 0.4324, 0.5877], ["Ta", 0.5101, 0.7047, 0.0552], ["P", 0.6345, 0.074, 0.2318], ["O", 0.2976, 0.4119, 0.6704], ["P", 0.0533, 0.6514, 0.1439], ["P", 0.2683, 0.5179, 0.3856], ["Ta", 0.5362, 0.9998, 0.9852], ["O", 0.4623, 0.2565, 0.4547], ["O", 0.2657, 0.8364, 0.0253], ["O", 0.7478, 0.0435, 0.2787], ["O", 0.1058, 0.8699, 0.6795], ["P", 0.2137, 0.9326, 0.9622], ["O", 0.2532, 0.4377, 0.8642], ["O", 0.3006, 0.2022, 0.8713], ["Ta", 0.2361, 0.3063, 0.9553], ["O", 0.5535, 0.0761, 0.328], ["O", 0.1737, 0.6767, 0.1575], ["O", 0.8672, 0.3698, 0.4565], ["O", 0.6305, 0.1944, 0.194], ["P", 0.3342, 0.7406, 0.4462], ["O", 0.3173, 0.4176, 0.4398], ["O", 0.1924, 0.0263, 0.0406], ["O", 0.639, 0.7333, 0.1411], ["O", 0.9836, 0.0614, 0.1811], ["O", 0.6247, 0.8167, 0.5421], ["O", 0.7871, 0.5731, 0.1286], ["O", 0.0058, 0.2872, 0.7308], ["O", 0.5062, 0.4336, 0.8762], ["O", 0.3861, 0.5715, 0.7765], ["O", 0.5581, 0.5539, 0.1402], ["O", 0.8897, 0.9483, 0.0264], ["O", 0.002, 0.0583, 0.4223], ["O", 0.1883, 0.1288, 0.2884], ["O", 0.0828, 0.2971, 0.9252]]}, "structure_after_r2scan": {"lattice_angstrom": [[12.38, 0.132, 0.231], [0.132, 12.691, -0.346], [0.231, -0.346, 11.078]], "sites_fractional": [["O", 0.6904, 0.0275, 0.9406], ["P", 0.9505, 0.3187, 0.3591], ["Ta", 0.9845, 0.8921, 0.8009], ["O", 0.7973, 0.5051, 0.3008], ["P", 0.5729, 0.7282, 0.5061], ["O", 0.3056, 0.8068, 0.5887], ["O", 0.523, 0.8427, 0.9856], ["P", 0.5594, 0.5099, 0.6217], ["O", 0.3782, 0.6164, 0.0809], ["O", 0.1519, 0.5504, 0.3612], ["Ta", 0.9043, 0.0684, 0.2974], ["O", 0.2484, 0.0844, 0.761], ["O", 0.8939, 0.914, 0.2551], ["Ta", 0.3991, 0.1161, 0.7541], ["O", 0.6526, 0.6963, 0.4011], ["O", 0.6616, 0.297, 0.3495], ["O", 0.8127, 0.2121, 0.9456], ["O", 0.8943, 0.3799, 0.0267], ["O", 0.2472, 0.2294, 0.5304], ["Ta", 0.906, 0.4951, 0.1537], ["O", 0.4367, 0.2282, 0.6589], ["O", 0.1121, 0.8842, 0.1983], ["Ta", 0.1284, 0.1479, 0.4726], ["O", 0.4968, 0.0502, 0.8541], ["O", 0.5615, 0.6286, 0.5941], ["O", 0.3006, 0.3882, 0.0992], ["O", 0.9411, 0.302, 0.8107], ["O", 0.0938, 0.8852, 0.9416], ["O", 0.2025, 0.2047, 0.0859], ["O", 0.6191, 0.9713, 0.1588], ["O", 0.9643, 0.6247, 0.2483], ["Ta", 0.4081, 0.4819, 0.1385], ["O", 0.353, 0.5229, 0.3021], ["Ta", 0.2804, 0.0964, 0.1676], ["O", 0.0487, 0.2838, 0.4245], ["O", 0.8585, 0.9842, 0.755], ["O", 0.7572, 0.3876, 0.8608], ["O", 0.5066, 0.3686, 0.1846], ["Ta", 0.9872, 0.9023, 0.1199], ["O", 0.6678, 0.457, 0.5789], ["Ta", 0.356, 0.3256, 0.5618], ["O", 0.4208, 0.0427, 0.0811], ["O", 0.4555, 0.7265, 0.4442], ["O", 0.1915, 0.0213, 0.5269], ["O", 0.2906, 0.9568, 0.2376], ["O", 0.9906, 0.1153, 0.8542], ["Ta", 0.8301, 0.0606, 0.8997], ["P", 0.4778, 0.5388, 0.87], ["O", 0.4137, 0.7887, 0.1934], ["O", 0.0295, 0.5547, 0.0598], ["Ta", 0.7142, 0.4181, 0.4111], ["P", 0.8433, 0.3264, 0.9107], ["O", 0.2704, 0.7693, 0.3721], ["O", 0.9818, 0.7493, 0.0845], ["Ta", 0.2583, 0.8166, 0.2065], ["O", 0.3003, 0.6183, 0.5011], ["O", 0.5251, 0.6425, 0.9144], ["Ta", 0.5133, 0.2509, 0.2761], ["O", 0.8969, 0.2232, 0.2947], ["O", 0.274, 0.8922, 0.826], ["Ta", 0.673, 0.6049, 0.2406], ["O", 0.606, 0.5064, 0.3525], ["O", 0.1789, 0.5678, 0.7375], ["O", 0.942, 0.7662, 0.7763], ["O", 0.5612, 0.5025, 0.7618], ["Ta", 0.2494, 0.9545, 0.6596], ["P", 0.0325, 0.211, 0.7904], ["O", 0.9771, 0.3945, 0.259], ["O", 0.3789, 0.1955, 0.2277], ["P", 0.2534, 0.4952, 0.7896], ["O", 0.3986, 0.0005, 0.6374], ["O", 0.4624, 0.4577, 0.5758], ["Ta", 0.507, 0.7155, 0.0821], ["P", 0.6345, 0.0716, 0.2384], ["O", 0.2957, 0.3962, 0.7108], ["P", 0.0408, 0.6573, 0.144], ["P", 0.2591, 0.526, 0.4017], ["Ta", 0.5419, 0.9865, 0.9999], ["O", 0.4544, 0.2945, 0.4287], ["O", 0.2675, 0.8192, 0.0268], ["O", 0.7475, 0.0698, 0.2916], ["O", 0.1006, 0.9096, 0.6922], ["P", 0.219, 0.9041, 0.9503], ["O", 0.2226, 0.4479, 0.9101], ["O", 0.3556, 0.2295, 0.8932], ["Ta", 0.242, 0.2997, 0.9685], ["O", 0.5504, 0.0983, 0.3397], ["O", 0.1552, 0.6869, 0.1718], ["O", 0.8635, 0.3692, 0.4488], ["O", 0.6197, 0.1661, 0.1557], ["P", 0.3307, 0.7336, 0.4799], ["O", 0.273, 0.4272, 0.4711], ["O", 0.2253, 0.0122, 0.0161], ["O", 0.6366, 0.7364, 0.1679], ["O", 0.989, 0.0606, 0.1555], ["O", 0.5903, 0.8228, 0.5809], ["O", 0.7824, 0.5714, 0.1086], ["O", 0.0558, 0.1896, 0.6567], ["O", 0.4724, 0.4519, 0.9561], ["O", 0.3676, 0.5601, 0.8124], ["O", 0.5545, 0.567, 0.1469], ["O", 0.9028, 0.9487, 0.9741], ["O", 0.9887, 0.0749, 0.4308], ["O", 0.1855, 0.1263, 0.3151], ["O", 0.1277, 0.2582, 0.8583]]}, "run_times": ["r²SCAN and HSE06 on the channel's crystal in our DFT code (8 atoms): 26 s on 16 vCPUs (Intel Xeon).", "melt, quench and vibrations of the glass with PET-MAD, 6 runs (105 atoms): 2,458 to 2,575 s each on 4 vCPUs (AMD EPYC).", "r²SCAN relaxation of the glass in our DFT code, 6 runs (105 atoms): 384 to 1,016 s each on 16 vCPUs (AMD EPYC, Intel Xeon).", "levels of the glass in our DFT code, once with HSE06 and twice with dielectric-dependent PBE0, 6 runs (105 atoms): 274 to 601 s each on 16 vCPUs (AMD EPYC, Intel Xeon).", "melt and quench of the insulator on the channel with PET-MAD, 10 runs (216 atoms): 609 to 1,135 s each on 16 vCPUs (AMD EPYC, Intel Xeon).", "r²SCAN relaxation of the stack in our DFT code, 10 runs (216 atoms): 138 to 379 s each on 16 vCPUs (AMD EPYC, Intel Xeon)."]}